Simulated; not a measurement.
{"material": "amorphous Al₀.₆Zr₀.₄O₁.₇ on InAlAs₂", "family": "amorphous insulators on silicon, germanium and other cubic channels", "design": {"channel": "InAlAs2", "host": "Al", "guest": "Zr", "share": 0.4, "nitrogen": 0}, "what": "one periodic stack of amorphous Al₀.₆Zr₀.₄O₁.₇ and InAlAs₂(001), with two interfaces", "formula": "Al58In24Zr23As40O109", "method": "A stack is periodic, with two abrupt interfaces on InAlAs₂(001), and has no native oxide, interlayer, hydrogen or fixed charge. Both of the channel's faces end in Al and In. The insulator has just enough extra anions to take the electrons of the faces' cut bonds. The channel is an unstrained, ordered cell of eight atoms, and not a random alloy. The insulator was melted and quenched between the faces by the learned potential PET-MAD, with every mass set to 25 u, under restraints that keep the channel whole, its back bonds free of anions, the anions apart and the film unpolarised. Then r²SCAN relaxed it for up to about eight steps at one k-point, with the channel's inner planes held, and lined up the two sides by the potentials at their atoms. The insulator's edges are medians over 6 cells of the glass alone, which PET-MAD quenched and r²SCAN relaxed. They are from PBE0 with 1/ε∞ of exact exchange, in one snapshot of PET-MAD's zero-point and 300 K vibrations. The channel's edges are HSE06's at r²SCAN's lattice, with the valence edge raised as spin–orbit coupling raises r²SCAN's. The code is our DFT code, but for the channel's lattice and spin–orbit shift and the glass's ε∞, which are VASP's.", "check_against_measurements": {"summary": "This method failed its check, against internal photoemission from one group on 12 channels and photoemission from seven groups on silicon. Between channels, a change in the insulator's conduction edge over the channel's valence edge was 0.68 eV off (root mean square), where 0.5 was allowed and predicting no change gives 0.70. A change of insulator was 0.69 eV off for electrons, against 0.64, and 0.87 for holes, against 0.92. Without silica, both were about twice as far off as predicting no change. Against internal photoemission, the conduction edges of insulators other than silica lay 0.5 eV too low on silicon, on average, and 0.5 eV too high on germanium. Barriers for holes were 0.7 eV too high on average, and Al₂O₃'s and HfO₂'s on silicon 0.9 to 2.3 eV too high. Nine of the alloy channels weren't compared, SiGe among them. The channel's gap, which the barrier for electrons subtracts, is unchecked, as are the density, the permittivity and the bonds.", "properties": {}}, "caveats": ["The potential feels no long-range field, and it sets where the ions near the interface end up, and so the interface's dipole. Melting eight pairs again in r²SCAN moved their mean barriers by up to 0.7 eV, and the standard errors leave that out.", "A stack has a gap if r²SCAN gives it over 0.3 eV at its one k-point. The others are averaged in, and the mean is unsound if they are the majority.", "By our own rule, a cell is partly crystallised if its cations' strongest Bragg peak is over half a perfect crystal's. Glassy ones have 0.15 to 0.4 of it, and some lie between.", "The hybrid's gaps of these glasses can miss those of real films by about 2 eV either way. Silica's is 9.9 eV against a measured 8.9 (Afanas'ev and Stesmans, 2000)."], "against_photoemission": "This very pair wasn't compared. In the check's Al₂O₃ on InAlAs₂, the insulator's conduction edge over the channel's valence edge is 0.50 eV below one group's measured value, and the barrier for holes is 1.56 eV above what follows from that group's gap of the insulator. This design may miss by another amount.", "this_stack": {"electron_barrier_ev": 1.879, "hole_barrier_ev": 3.398, "r2scan_gap_at_one_k_point_ev": 1.817}, "mean_of_all_stacks": {"electron_barrier_ev": 1.869, "hole_barrier_ev": 3.407, "percent_with_a_gap": 100.0}, "partly_crystallised": false, "strongest_bragg_peak_of_the_cations": 0.203, "mean_atom_of_the_channel_faces": {"bonds_to_insulator_anions": 2.312, "bonds_to_insulator_cations": 0.312, "bonds_along_the_face": 0.0, "share_with_under_four_bonds": 0.0}, "largest_force_left_ev_angstrom": 0.146, "quench_ps": 13.8, "structure_from_learned_potential": {"lattice_angstrom": [[11.771, 0.0, 0.0], [0.0, 11.771, 0.0], [0.0, 0.0, 31.844]], "sites_fractional": [["Al", 0.0296, 0.0342, 0.4733], ["In", 0.2486, 0.2446, 0.4363], ["Al", 0.0251, 0.5123, 0.4824], ["In", 0.2279, 0.714, 0.4625], ["Al", 0.5525, 0.0062, 0.4705], ["In", 0.7488, 0.2409, 0.4519], ["Al", 0.5462, 0.5495, 0.4707], ["In", 0.7797, 0.7248, 0.4746], ["As", 0.101, 0.391, 0.4137], ["As", 0.407, 0.1088, 0.4159], ["As", 0.1107, 0.8755, 0.4205], ["As", 0.3923, 0.6213, 0.4167], ["As", 0.6143, 0.3881, 0.4174], ["As", 0.9003, 0.123, 0.4135], ["As", 0.6378, 0.8645, 0.4221], ["As", 0.9105, 0.6197, 0.4213], ["Al", 0.0002, 0.255, 0.3683], ["In", 0.2497, 0.9927, 0.3715], ["Al", 0.0035, 0.754, 0.3715], ["In", 0.253, 0.504, 0.3694], ["Al", 0.5057, 0.2539, 0.3706], ["In", 0.7542, 0.9992, 0.3711], ["Al", 0.5038, 0.7534, 0.3722], ["In", 0.7592, 0.5062, 0.3722], ["As", 0.1142, 0.125, 0.3234], ["As", 0.3858, 0.375, 0.3234], ["As", 0.1142, 0.625, 0.3234], ["As", 0.3858, 0.875, 0.3234], ["As", 0.6142, 0.125, 0.3234], ["As", 0.8858, 0.375, 0.3234], ["As", 0.6142, 0.625, 0.3234], ["As", 0.8858, 0.875, 0.3234], ["Al", 0.0, 0.0, 0.2772], ["In", 0.25, 0.25, 0.2772], ["Al", 0.0, 0.5, 0.2772], ["In", 0.25, 0.75, 0.2772], ["Al", 0.5, 0.0, 0.2772], ["In", 0.75, 0.25, 0.2772], ["Al", 0.5, 0.5, 0.2772], ["In", 0.75, 0.75, 0.2772], ["As", 0.1142, 0.375, 0.231], ["As", 0.3858, 0.125, 0.231], ["As", 0.1142, 0.875, 0.231], ["As", 0.3858, 0.625, 0.231], ["As", 0.6142, 0.375, 0.231], ["As", 0.8858, 0.125, 0.231], ["As", 0.6142, 0.875, 0.231], ["As", 0.8858, 0.625, 0.231], ["Al", 0.0, 0.25, 0.1848], ["In", 0.25, 0.0, 0.1848], ["Al", 0.0, 0.75, 0.1848], ["In", 0.25, 0.5, 0.1848], ["Al", 0.5, 0.25, 0.1848], ["In", 0.75, 0.0, 0.1848], ["Al", 0.5, 0.75, 0.1848], ["In", 0.75, 0.5, 0.1848], ["As", 0.1142, 0.125, 0.1386], ["As", 0.3858, 0.375, 0.1386], ["As", 0.1142, 0.625, 0.1386], ["As", 0.3858, 0.875, 0.1386], ["As", 0.6142, 0.125, 0.1386], ["As", 0.8858, 0.375, 0.1386], ["As", 0.6142, 0.625, 0.1386], ["As", 0.8858, 0.875, 0.1386], ["Al", 0.0042, 0.9973, 0.0949], ["In", 0.2496, 0.2498, 0.0914], ["Al", 0.9982, 0.5032, 0.0919], ["In", 0.2627, 0.7388, 0.092], ["Al", 0.5016, 0.0027, 0.0927], ["In", 0.7468, 0.2501, 0.0942], ["Al", 0.5039, 0.4983, 0.0904], ["In", 0.7544, 0.7405, 0.0915], ["As", 0.1094, 0.3765, 0.0464], ["As", 0.3941, 0.1323, 0.044], ["As", 0.1149, 0.8649, 0.0525], ["As", 0.4071, 0.6301, 0.041], ["As", 0.6148, 0.3647, 0.0449], ["As", 0.8849, 0.1226, 0.0529], ["As", 0.6152, 0.8731, 0.0493], ["As", 0.889, 0.6214, 0.0411], ["Al", 0.9764, 0.2549, 0.0054], ["In", 0.2656, 0.9775, 0.0135], ["Al", 0.0147, 0.755, 0.9974], ["In", 0.2461, 0.5118, 0.0064], ["Al", 0.4876, 0.2694, 0.9921], ["In", 0.7783, 0.9726, 0.0099], ["Al", 0.5059, 0.7865, 0.992], ["In", 0.7625, 0.4736, 0.9999], ["O", 0.5014, 0.9008, 0.6322], ["O", 0.6621, 0.5289, 0.951], ["O", 0.1404, 0.5924, 0.5003], ["O", 0.319, 0.1467, 0.832], ["O", 0.8022, 0.2711, 0.5156], ["O", 0.1098, 0.9179, 0.8042], ["O", 0.9296, 0.7218, 0.6438], ["O", 0.4318, 0.2495, 0.5405], ["O", 0.9846, 0.8111, 0.8589], ["O", 0.0545, 0.3854, 0.5224], ["O", 0.5326, 0.6273, 0.7286], ["Al", 0.6374, 0.1051, 0.9221], ["Al", 0.1918, 0.2368, 0.8264], ["O", 0.6145, 0.8256, 0.7845], ["O", 0.7794, 0.3062, 0.664], ["Al", 0.9667, 0.6539, 0.7013], ["Zr", 0.578, 0.0383, 0.7183], ["Al", 0.3941, 0.4091, 0.7474], ["Al", 0.8971, 0.5257, 0.8816], ["Al", 0.2035, 0.2687, 0.6364], ["Zr", 0.8054, 0.4249, 0.7133], ["O", 0.3658, 0.2635, 0.7632], ["Al", 0.0386, 0.0608, 0.6744], ["O", 0.002, 0.271, 0.9052], ["O", 0.3027, 0.027, 0.5718], ["Zr", 0.104, 0.7625, 0.6345], ["O", 0.7688, 0.5189, 0.7663], ["Al", 0.6657, 0.882, 0.9152], ["O", 0.1737, 0.2073, 0.565], ["Al", 0.1165, 0.645, 0.9317], ["Al", 0.3824, 0.384, 0.5257], ["O", 0.2101, 0.7207, 0.8969], ["O", 0.4709, 0.3656, 0.8969], ["Zr", 0.3161, 0.8977, 0.9186], ["O", 0.5256, 0.1877, 0.9465], ["O", 0.4679, 0.8942, 0.7211], ["Zr", 0.1878, 0.642, 0.7539], ["O", 0.6055, 0.9971, 0.8821], ["Al", 0.5224, 0.5423, 0.6735], ["O", 0.7329, 0.2122, 0.9064], ["O", 0.4377, 0.6818, 0.6632], ["Zr", 0.5974, 0.5703, 0.7866], ["O", 0.529, 0.0571, 0.7819], ["O", 0.2662, 0.3364, 0.4958], ["O", 0.8072, 0.4091, 0.8932], ["O", 0.094, 0.942, 0.5129], ["O", 0.8965, 0.2934, 0.7454], ["O", 0.0106, 0.6141, 0.757], ["O", 0.676, 0.5924, 0.4978], ["O", 0.1134, 0.1594, 0.479], ["Zr", 0.7744, 0.8381, 0.7667], ["O", 0.7261, 0.0946, 0.566], ["O", 0.2697, 0.8001, 0.6124], ["Zr", 0.3571, 0.6675, 0.8582], ["O", 0.6863, 0.9972, 0.9547], ["Zr", 0.5348, 0.896, 0.8328], ["O", 0.9499, 0.5094, 0.8324], ["Al", 0.9024, 0.3734, 0.5443], ["Zr", 0.1089, 0.1128, 0.9217], ["O", 0.1176, 0.6796, 0.6927], ["O", 0.8769, 0.4546, 0.592], ["O", 0.2382, 0.2384, 0.9134], ["O", 0.3079, 0.7688, 0.7387], ["O", 0.4426, 0.4106, 0.6926], ["Al", 0.4454, 0.7432, 0.7139], ["O", 0.4251, 0.8118, 0.8781], ["O", 0.9414, 0.241, 0.5693], ["O", 0.3929, 0.0384, 0.9068], ["O", 0.0612, 0.167, 0.9762], ["O", 0.1415, 0.2519, 0.7758], ["O", 0.1133, 0.1187, 0.8462], ["Al", 0.8953, 0.5814, 0.7911], ["O", 0.4047, 0.3868, 0.9786], ["Zr", 0.7206, 0.4433, 0.6201], ["Al", 0.8569, 0.2923, 0.9209], ["O", 0.5447, 0.5181, 0.6169], ["Zr", 0.5636, 0.5828, 0.5569], ["Al", 0.4464, 0.1745, 0.7984], ["O", 0.9807, 0.0077, 0.9024], ["O", 0.5151, 0.4333, 0.7789], ["O", 0.0298, 0.5292, 0.912], ["O", 0.5957, 0.7725, 0.9475], ["O", 0.8098, 0.6439, 0.8901], ["O", 0.073, 0.6216, 0.5924], ["Al", 0.7738, 0.1635, 0.68], ["Zr", 0.6096, 0.2116, 0.5442], ["O", 0.6497, 0.7847, 0.8671], ["O", 0.9105, 0.5285, 0.5203], ["O", 0.2555, 0.2611, 0.691], ["O", 0.5208, 0.1105, 0.5852], ["Al", 0.2381, 0.0042, 0.8206], ["O", 0.9003, 0.0244, 0.5047], ["O", 0.8759, 0.7669, 0.7203], ["O", 0.9137, 0.8802, 0.9852], ["Al", 0.0106, 0.2011, 0.7575], ["O", 0.8166, 0.7035, 0.807], ["Zr", 0.1617, 0.4935, 0.5666], ["Zr", 0.6339, 0.625, 0.9038], ["Al", 0.9391, 0.8787, 0.9291], ["O", 0.2728, 0.0431, 0.7587], ["O", 0.9578, 0.035, 0.5786], ["O", 0.8796, 0.7789, 0.5336], ["Al", 0.1469, 0.2637, 0.5157], ["O", 0.3799, 0.8569, 0.9783], ["Al", 0.3772, 0.1534, 0.5787], ["Zr", 0.628, 0.9881, 0.609], ["O", 0.8104, 0.8628, 0.9047], ["O", 0.827, 0.9244, 0.817], ["O", 0.6624, 0.0825, 0.6589], ["O", 0.1324, 0.6437, 0.9872], ["O", 0.0211, 0.7588, 0.9404], ["Al", 0.1332, 0.7997, 0.8483], ["O", 0.8897, 0.0693, 0.6753], ["O", 0.6699, 0.4956, 0.6812], ["O", 0.0425, 0.9125, 0.6658], ["Zr", 0.98, 0.992, 0.8352], ["O", 0.0864, 0.121, 0.7208], ["Al", 0.4017, 0.4602, 0.9303], ["Al", 0.9634, 0.9128, 0.5432], ["O", 0.5209, 0.2186, 0.8447], ["Al", 0.8244, 0.7739, 0.8583], ["Zr", 0.1332, 0.387, 0.9012], ["O", 0.4708, 0.6616, 0.815], ["Al", 0.3473, 0.9127, 0.7542], ["O", 0.7247, 0.6058, 0.5845], ["O", 0.101, 0.1545, 0.6383], ["O", 0.1953, 0.9884, 0.9526], ["O", 0.9206, 0.1231, 0.7927], ["O", 0.3502, 0.2408, 0.6231], ["O", 0.5148, 0.9229, 0.5129], ["O", 0.4847, 0.7352, 0.5739], ["O", 0.8701, 0.3266, 0.9756], ["Zr", 0.2164, 0.8975, 0.5557], ["Zr", 0.4027, 0.204, 0.8934], ["O", 0.7617, 0.8817, 0.6192], ["Zr", 0.8937, 0.6347, 0.5733], ["O", 0.2481, 0.4894, 0.9335], ["O", 0.4457, 0.5902, 0.9066], ["O", 0.4831, 0.6626, 0.5012], ["O", 0.6329, 0.5137, 0.8509], ["O", 0.3034, 0.8025, 0.5157], ["Zr", 0.8568, 0.8825, 0.6682], ["Al", 0.2334, 0.1809, 0.7375], ["O", 0.7289, 0.2833, 0.8141], ["Al", 0.7982, 0.2058, 0.7765], ["O", 0.2003, 0.373, 0.847], ["O", 0.1542, 0.3958, 0.6161], ["O", 0.62, 0.1341, 0.4848], ["O", 0.366, 0.9115, 0.8094], ["O", 0.0616, 0.8448, 0.581], ["Al", 0.4038, 0.2682, 0.6747], ["Al", 0.4519, 0.7932, 0.5221], ["O", 0.5108, 0.4501, 0.5121], ["O", 0.2835, 0.5099, 0.7528], ["O", 0.9133, 0.5192, 0.6883], ["O", 0.7184, 0.156, 0.7336], ["Al", 0.4204, 0.7809, 0.6213], ["O", 0.2063, 0.9267, 0.8698], ["O", 0.6524, 0.3471, 0.5781], ["Zr", 0.6506, 0.3428, 0.862], ["O", 0.7268, 0.9252, 0.714], ["Al", 0.0482, 0.1514, 0.5871], ["Al", 0.8588, 0.1282, 0.5441], ["O", 0.3256, 0.4878, 0.5597], ["O", 0.4749, 0.1556, 0.6978], ["O", 0.2076, 0.6948, 0.8169]]}, "structure_after_r2scan": {"lattice_angstrom": [[11.771, 0.0, 0.0], [0.0, 11.771, 0.0], [0.0, 0.0, 31.844]], "sites_fractional": [["Al", 0.0181, 0.0362, 0.4716], ["In", 0.2417, 0.2421, 0.4371], ["Al", 0.0149, 0.5134, 0.4807], ["In", 0.2199, 0.7131, 0.4607], ["Al", 0.5422, 0.0078, 0.4686], ["In", 0.7412, 0.2416, 0.4504], ["Al", 0.5362, 0.5514, 0.4688], ["In", 0.7699, 0.7244, 0.4733], ["As", 0.0977, 0.3893, 0.413], ["As", 0.4016, 0.1105, 0.4157], ["As", 0.1053, 0.875, 0.4197], ["As", 0.3868, 0.6242, 0.4157], ["As", 0.6076, 0.3884, 0.4166], ["As", 0.8944, 0.1249, 0.4127], ["As", 0.6328, 0.8637, 0.4218], ["As", 0.9043, 0.6213, 0.4206], ["Al", 0.9988, 0.2533, 0.3676], ["In", 0.2475, 0.9911, 0.3715], ["Al", 0.0013, 0.7523, 0.3707], ["In", 0.251, 0.5018, 0.3691], ["Al", 0.503, 0.2529, 0.37], ["In", 0.7516, 0.9965, 0.371], ["Al", 0.5022, 0.7534, 0.3717], ["In", 0.7563, 0.5041, 0.3721], ["As", 0.1142, 0.125, 0.3234], ["As", 0.3858, 0.375, 0.3234], ["As", 0.1142, 0.625, 0.3234], ["As", 0.3858, 0.875, 0.3234], ["As", 0.6142, 0.125, 0.3234], ["As", 0.8858, 0.375, 0.3234], ["As", 0.6142, 0.625, 0.3234], ["As", 0.8858, 0.875, 0.3234], ["Al", 0.0, 0.0, 0.2772], ["In", 0.25, 0.25, 0.2772], ["Al", 0.0, 0.5, 0.2772], ["In", 0.25, 0.75, 0.2772], ["Al", 0.5, 0.0, 0.2772], ["In", 0.75, 0.25, 0.2772], ["Al", 0.5, 0.5, 0.2772], ["In", 0.75, 0.75, 0.2772], ["As", 0.1142, 0.375, 0.231], ["As", 0.3858, 0.125, 0.231], ["As", 0.1142, 0.875, 0.231], ["As", 0.3858, 0.625, 0.231], ["As", 0.6142, 0.375, 0.231], ["As", 0.8858, 0.125, 0.231], ["As", 0.6142, 0.875, 0.231], ["As", 0.8858, 0.625, 0.231], ["Al", 0.0, 0.25, 0.1848], ["In", 0.25, 0.0, 0.1848], ["Al", 0.0, 0.75, 0.1848], ["In", 0.25, 0.5, 0.1848], ["Al", 0.5, 0.25, 0.1848], ["In", 0.75, 0.0, 0.1848], ["Al", 0.5, 0.75, 0.1848], ["In", 0.75, 0.5, 0.1848], ["As", 0.1142, 0.125, 0.1386], ["As", 0.3858, 0.375, 0.1386], ["As", 0.1142, 0.625, 0.1386], ["As", 0.3858, 0.875, 0.1386], ["As", 0.6142, 0.125, 0.1386], ["As", 0.8858, 0.375, 0.1386], ["As", 0.6142, 0.625, 0.1386], ["As", 0.8858, 0.875, 0.1386], ["Al", 0.0002, 0.0012, 0.0943], ["In", 0.2461, 0.2525, 0.0915], ["Al", 0.995, 0.5051, 0.0917], ["In", 0.257, 0.7453, 0.0916], ["Al", 0.498, 0.0047, 0.0925], ["In", 0.7402, 0.2567, 0.0947], ["Al", 0.4989, 0.5024, 0.0896], ["In", 0.7498, 0.7452, 0.0917], ["As", 0.1034, 0.377, 0.0454], ["As", 0.3889, 0.1346, 0.0432], ["As", 0.1101, 0.8702, 0.0501], ["As", 0.3999, 0.636, 0.0392], ["As", 0.6053, 0.3665, 0.0435], ["As", 0.876, 0.1265, 0.0535], ["As", 0.6041, 0.8713, 0.0479], ["As", 0.8827, 0.6248, 0.0413], ["Al", 0.9605, 0.2619, 0.006], ["In", 0.2573, 0.9852, 0.0099], ["Al", 0.0048, 0.7576, 0.9969], ["In", 0.2373, 0.5161, 0.0061], ["Al", 0.4748, 0.2722, 0.9912], ["In", 0.7659, 0.9778, 0.011], ["Al", 0.4937, 0.7916, 0.9887], ["In", 0.7483, 0.4847, 0.0001], ["O", 0.487, 0.9034, 0.6291], ["O", 0.6527, 0.5405, 0.9493], ["O", 0.1322, 0.5916, 0.4984], ["O", 0.2905, 0.1447, 0.8279], ["O", 0.791, 0.2733, 0.5139], ["O", 0.091, 0.9625, 0.7954], ["O", 0.9162, 0.7234, 0.6412], ["O", 0.4208, 0.2516, 0.5386], ["O", 0.9756, 0.8124, 0.8519], ["O", 0.0417, 0.3865, 0.5204], ["O", 0.5202, 0.6266, 0.7262], ["Al", 0.6259, 0.1111, 0.9226], ["Al", 0.1665, 0.2384, 0.8265], ["O", 0.6002, 0.8423, 0.7834], ["O", 0.7658, 0.3073, 0.6618], ["Al", 0.9509, 0.6571, 0.699], ["Zr", 0.5635, 0.0419, 0.7173], ["Al", 0.3766, 0.4115, 0.7447], ["Al", 0.8854, 0.5318, 0.8794], ["Al", 0.1889, 0.2682, 0.6331], ["Zr", 0.7926, 0.4258, 0.711], ["O", 0.345, 0.2677, 0.7602], ["Al", 0.0227, 0.0624, 0.6729], ["O", 0.9873, 0.288, 0.9086], ["O", 0.2946, 0.0268, 0.568], ["Zr", 0.0915, 0.7652, 0.6325], ["O", 0.7551, 0.5199, 0.7638], ["Al", 0.658, 0.8895, 0.9135], ["O", 0.1596, 0.2042, 0.5639], ["Al", 0.1055, 0.6489, 0.9316], ["Al", 0.3715, 0.387, 0.5249], ["O", 0.1991, 0.7217, 0.896], ["O", 0.4647, 0.3692, 0.897], ["Zr", 0.3021, 0.9058, 0.9139], ["O", 0.5062, 0.1862, 0.9452], ["O", 0.4586, 0.8933, 0.7175], ["Zr", 0.172, 0.6458, 0.7517], ["O", 0.5996, 0.0072, 0.8812], ["Al", 0.508, 0.5418, 0.6714], ["O", 0.7161, 0.224, 0.9078], ["O", 0.4251, 0.6822, 0.6607], ["Zr", 0.5843, 0.5653, 0.784], ["O", 0.5112, 0.0643, 0.7807], ["O", 0.2536, 0.3384, 0.496], ["O", 0.793, 0.4182, 0.8922], ["O", 0.0809, 0.9428, 0.5108], ["O", 0.8799, 0.2946, 0.7441], ["O", 0.9945, 0.6174, 0.7546], ["O", 0.6667, 0.5916, 0.4953], ["O", 0.1047, 0.1602, 0.4777], ["Zr", 0.7609, 0.8453, 0.7655], ["O", 0.7129, 0.0958, 0.5638], ["O", 0.2565, 0.802, 0.6103], ["Zr", 0.3489, 0.6705, 0.8549], ["O", 0.6807, 0.0031, 0.9537], ["Zr", 0.5223, 0.9102, 0.8319], ["O", 0.935, 0.5135, 0.8299], ["Al", 0.8909, 0.3757, 0.543], ["Zr", 0.0879, 0.1246, 0.9214], ["O", 0.1021, 0.6839, 0.6909], ["O", 0.864, 0.4571, 0.5902], ["O", 0.2265, 0.2447, 0.9137], ["O", 0.2949, 0.7702, 0.7353], ["O", 0.4255, 0.412, 0.69], ["Al", 0.4333, 0.7422, 0.7117], ["O", 0.4127, 0.8157, 0.8741], ["O", 0.929, 0.2421, 0.5673], ["O", 0.3837, 0.0385, 0.8957], ["O", 0.0388, 0.1686, 0.9766], ["O", 0.1225, 0.2497, 0.775], ["O", 0.0769, 0.1422, 0.8528], ["Al", 0.8792, 0.5855, 0.7888], ["O", 0.3957, 0.3917, 0.9773], ["Zr", 0.7064, 0.4451, 0.6182], ["Al", 0.8406, 0.3053, 0.9224], ["O", 0.5328, 0.5191, 0.6149], ["Zr", 0.5516, 0.5853, 0.5548], ["Al", 0.4219, 0.1785, 0.7957], ["O", 0.9725, 0.0055, 0.9038], ["O", 0.4998, 0.431, 0.7754], ["O", 0.0188, 0.5381, 0.9094], ["O", 0.585, 0.7796, 0.9445], ["O", 0.7984, 0.651, 0.8862], ["O", 0.0622, 0.6243, 0.5904], ["Al", 0.7585, 0.1654, 0.6788], ["Zr", 0.5981, 0.2139, 0.5417], ["O", 0.6379, 0.7949, 0.8649], ["O", 0.9012, 0.5331, 0.5188], ["O", 0.2387, 0.2627, 0.6881], ["O", 0.5095, 0.1127, 0.5827], ["Al", 0.2303, 0.0003, 0.8141], ["O", 0.8883, 0.0268, 0.5028], ["O", 0.8595, 0.7697, 0.7176], ["O", 0.8992, 0.8792, 0.9868], ["Al", 0.9922, 0.1989, 0.7564], ["O", 0.7987, 0.7071, 0.8039], ["Zr", 0.1518, 0.4983, 0.5638], ["Zr", 0.6248, 0.6336, 0.9014], ["Al", 0.9243, 0.8844, 0.9318], ["O", 0.268, 0.0464, 0.752], ["O", 0.9425, 0.0356, 0.577], ["O", 0.8676, 0.7799, 0.5321], ["Al", 0.1338, 0.2645, 0.5152], ["O", 0.3702, 0.8644, 0.9728], ["Al", 0.366, 0.154, 0.5764], ["Zr", 0.6146, 0.9912, 0.6073], ["O", 0.8021, 0.8644, 0.9035], ["O", 0.815, 0.9246, 0.8174], ["O", 0.6466, 0.0853, 0.6576], ["O", 0.1198, 0.646, 0.9865], ["O", 0.0131, 0.7669, 0.9393], ["Al", 0.1211, 0.7883, 0.8521], ["O", 0.8739, 0.071, 0.6734], ["O", 0.6545, 0.4939, 0.6795], ["O", 0.0272, 0.9149, 0.6635], ["Zr", 0.9712, 0.9996, 0.8345], ["O", 0.0699, 0.1247, 0.7187], ["Al", 0.394, 0.4666, 0.9294], ["Al", 0.9505, 0.9141, 0.5415], ["O", 0.4929, 0.2282, 0.8415], ["Al", 0.8138, 0.7835, 0.8548], ["Zr", 0.1234, 0.3941, 0.9012], ["O", 0.458, 0.6591, 0.8111], ["Al", 0.3373, 0.9144, 0.7491], ["O", 0.7122, 0.6078, 0.5823], ["O", 0.0863, 0.1543, 0.6366], ["O", 0.1921, 0.0036, 0.9479], ["O", 0.8998, 0.125, 0.7914], ["O", 0.3364, 0.2398, 0.6209], ["O", 0.5047, 0.9239, 0.5106], ["O", 0.4708, 0.7361, 0.5721], ["O", 0.8536, 0.3366, 0.977], ["Zr", 0.2043, 0.899, 0.5532], ["Zr", 0.3877, 0.2087, 0.8922], ["O", 0.7475, 0.8833, 0.6171], ["Zr", 0.8814, 0.6368, 0.5724], ["O", 0.2398, 0.4969, 0.9321], ["O", 0.4367, 0.5939, 0.9033], ["O", 0.4754, 0.6657, 0.4996], ["O", 0.6194, 0.5166, 0.8485], ["O", 0.2924, 0.8043, 0.5133], ["Zr", 0.8422, 0.8846, 0.6661], ["Al", 0.2155, 0.1839, 0.7351], ["O", 0.7093, 0.2858, 0.8136], ["Al", 0.7799, 0.2097, 0.7758], ["O", 0.1863, 0.375, 0.8463], ["O", 0.1421, 0.3954, 0.6117], ["O", 0.6114, 0.1354, 0.4826], ["O", 0.3543, 0.9112, 0.8044], ["O", 0.0494, 0.847, 0.5791], ["Al", 0.3874, 0.2686, 0.6728], ["Al", 0.441, 0.7953, 0.5207], ["O", 0.4988, 0.4525, 0.5099], ["O", 0.2683, 0.5145, 0.7499], ["O", 0.8979, 0.5223, 0.6853], ["O", 0.7019, 0.1605, 0.7322], ["Al", 0.4068, 0.7825, 0.6193], ["O", 0.1891, 0.9235, 0.8627], ["O", 0.6415, 0.3493, 0.5756], ["Zr", 0.6339, 0.3482, 0.862], ["O", 0.7138, 0.9296, 0.7122], ["Al", 0.033, 0.151, 0.5858], ["Al", 0.8458, 0.1297, 0.5424], ["O", 0.3164, 0.4932, 0.5582], ["O", 0.4605, 0.1571, 0.6957], ["O", 0.1942, 0.7002, 0.8149]]}, "definitions": "The barrier for holes is the channel's valence edge less the insulator's, and that for electrons is the insulator's conduction edge less the channel's. By our own rule, the glass's valence edge passes over one filled level for every 20 anions, which in oxides usually puts it 0.2 to 0.7 eV under the highest, and with nitrogen can put it further. Its conduction edge passes over up to as many empty levels that are spread over fewer than ten atoms.", "run_times": ["r²SCAN and HSE06 on the channel's crystal in our DFT code (8 atoms): 322 s on 16 vCPUs (Intel Xeon).", "melt, quench and vibrations of the glass with PET-MAD, 6 runs (108 atoms): 985 to 3,198 s each on 4 vCPUs (AMD EPYC, Intel Xeon).", "r²SCAN relaxation of the glass in our DFT code, 6 runs (108 atoms): 69 to 282 s each on 16 vCPUs (AMD EPYC, Intel Xeon).", "levels of the glass in our DFT code, once with HSE06 and twice with dielectric-dependent PBE0, 6 runs (108 atoms): 236 to 320 s each on 16 vCPUs (AMD EPYC).", "melt and quench of the insulator on the channel with PET-MAD, 10 runs (254 atoms): 1,048 to 1,678 s each on 16 vCPUs (AMD EPYC).", "r²SCAN relaxation of the stack in our DFT code, 10 runs (254 atoms): 205 to 710 s each on 16 vCPUs (AMD EPYC, Intel Xeon)."]}